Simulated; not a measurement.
{"series": "Scattering at NiAl(100), ending in Al, with adsorbed oxygen", "what_changes": "its amount", "about": "These values are gathered from the members' own records, and the series may have further members that aren't given here. A pair of members is compared in the methods that have both. The methods disagree on it if two put it in opposite orders, each by more than any stated margin, and it's otherwise too close to tell if one is within that margin. Signs are counted likewise. A percentage is null where the mean size is within the margin. Agreement between methods doesn't show that they're right.", "quantities": [{"quantity": "drift_lost", "methods_and_checks": ["Plane-wave PAW DFT in the DFT code gave the probabilities with which the face reflects each Bloch state at the Fermi level of a half-infinite crystal into each other one. Boltzmann's equation then gave what that costs a current along the face, with the crystal's own band velocities and one mean free path for all states. Nothing is fitted. Structures were relaxed in r²SCAN (with rVV10 under a sheet), in cells about 1 nm wide, but for steps and ordered layers. A learned potential first relaxed any defects and roughness, and annealed or melted any cover that was laid at random, which may have ordered. All methods share those structures. Faces and their endings were chosen by their geometry, and not by their energies. drift_lost is 0 for a face that keeps every electron's velocity along it, and 1 for a diffuse one, and it passes 1 where electrons are turned back. One minus it is the specularity that gives a thick film the same resistivity under Fuchs' boundary condition on this crystal's own Fermi surface. That isn't the one that the free-electron formula would fit, nor the share that keeps its wavevector. The added resistivity times the thickness is for one such face on a film that is much thicker than the mean free path, and doesn't depend on that path. Both are means over the current's directions in the face, unless one is named. A point defect's cross-section is the rise in drift_lost over the flat bare face's, times the area for each defect. The atoms are frozen. Left out are roughness on scales beyond the cell, any conduction by surface states or by a covering layer itself, collisions while an electron lingers at the face, and a thin film's own quantised bands. This method missed its lab check. The main method differed from 14 measured rises in resistivity of thin single-crystal films, of 6 elemental metals, by a factor of 1.8 on average (all too low), with a guessed roughness or cover and the other face diffuse. In the one magnet it was over fourfold too low. It differed from 12 measured effects of covering or roughening a face by a factor of 2.0 on average, and on differences between one metal's covers did hardly better than predicting none. Nearly all of those measurements are from one laboratory. No compound has a firm check. Earlier calculations of scattering at faces missed too. For adsorbates in eight small cells, a cutoff of 570 eV, a thicker slab and a denser self-consistent mesh each moved drift_lost by at most 1.5%, four times the summed k-points by at most 3% (but one bare face's by 7%), and a deeper and finer relaxation by at most 6%. Cells 1.5 times as wide moved it by at most 3% for four rough faces and by +13% for an oxidised one, and raised four lone adsorbates' cross-sections by 0 to 23%. A smearing of 0.2 eV can itself change a face's reflections. Quantum wave packets, in tight-binding models fitted to DFT, were run on wide unrelaxed films 4 to 10 nm thick, with a lifetime of 15 fs. Their rise over the bulk's resistivity was the following multiple of this model's for the same finite film: 1.07 to 1.4 for rough Cu(111) and Cu(100), 1.4 to 1.6 for rough Rh(111), 1.6 to 2.4 for rough Mo(100), 0.8 to 0.9 for flat Cu(111), 1.2 to 1.3 for flat Rh(111), and 1.6 to 1.9 for flat Mo(100). On flat Cu(100) they gave a rise of 2 to 4%, where this model gives under 0.5%."], "members": [{"member": "flat and bare", "r²SCAN": 0.023, "PBEsol": 0.023}, {"member": "one adsorbed O in the cell", "note": "It has one in each 131 Å².", "r²SCAN": 0.236, "PBEsol": 0.235, "LAK": 0.251}, {"member": "about 4 O atoms on each nm², laid at random and annealed", "r²SCAN": 0.78, "PBEsol": 0.763, "LAK": 0.782}, {"member": "about 8 O atoms on each nm², laid at random and annealed", "r²SCAN": 0.769, "PBEsol": 0.756, "LAK": 0.761}, {"member": "about 16 O atoms on each nm², laid at random and annealed", "note": "Its two samples' drift_lost differs by 0.08.", "r²SCAN": 0.477, "PBEsol": 0.455, "LAK": 0.497}]}]}